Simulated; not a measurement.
{"formula": "Sr2Pd6Bi", "space_group": "C2/m", "property": "Bader charges", "method": {"name": "r²SCAN, with Bader's analysis of the density", "program": "our DFT code", "known_error": "In our tests on over 100 crystals, our DFT code's and VASP's mean charges of an element differed by 0.01 e in the median, and by about 0.3 e at most, in perchlorates, where our DFT code's match a calculation with all the electrons."}, "notes": ["Sites are numbered by element in the order of the structure's list, and are given only where an element's atoms differ by 0.05 e or more.", "A Bader charge is not an oxidation state: in a salt it's usually smaller, and in an alloy it also counts how the atoms share the space.", "Our own script averages the atoms' charges, and gives any maximum of the density on a bond between two like atoms of a non-metal or metalloid to those atoms.", "Electrons between the atoms, as in an electride, count as an atom's unless the density has a maximum there.", "The values leave out spin–orbit coupling."], "structure": {"cell": {"a": 10.265, "b": 5.869, "c": 6.41, "beta": 104.44}, "sites": [["Sr", "4i", 0.3627, 0, 0.1783], ["Pd", "4i", 0.1186, 0, 0.6685], ["Pd", "8j", 0.1444, 0.2661, 0.3246], ["Bi", "2a", 0, 0, 0]], "relaxed_in": "r²SCAN", "starting_structure": "a calculated one from the Alexandria database"}, "values": {"mean_charges_e": {"Sr": 1.38, "Pd": -0.48, "Bi": 0.15}, "charges_of_unlike_sites_e": {"Pd1": -0.44, "Pd2": -0.51}, "mean_basin_volumes_Å3": {"Sr": 18.1, "Pd": 21.1, "Bi": 24.1}}, "ground_state": {"method": "r²SCAN", "program": "our DFT code", "energy_above_hull_meV_per_atom": 45, "magnetic_order": "none"}, "run_times": {"this_property": ["Our DFT code, r²SCAN single point with Bader charges (9 atoms, 480 k-points): 14 s on 16 vCPUs (AMD EPYC)."]}}